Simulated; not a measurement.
{"material": "amorphous Al₂Hf₂O₇ on GaN", "family": "amorphous insulators on GaN and silicon carbide", "design": {"channel": "GaN", "host": "Hf", "guest": "Al", "share": 0.5, "nitrogen": 0}, "what": "one cell of amorphous Al₂Hf₂O₇", "formula": "Al20Hf20O70", "method": "Quenched from the melt with the learned potential PET-MAD, which also gave the vibrations, and relaxed with its cell in r²SCAN (our DFT code). The gap with vibrations is from one snapshot, so its difference from the gap at rest is noisy. A gap is at Γ. It passes over one filled level for every 20 anions, and up to as many empty ones that are spread over fewer than ten atoms. The optical permittivity is from r²SCAN in VASP.", "check_against_measurements": {"summary": "Barriers for holes were compared with 18 photoemission values from three groups, mostly of simple oxides on GaN. A change of insulator within one group's values was 0.63 eV off, against 1.03 eV for predicting no change, but among the metal oxides alone it was hardly better than predicting no change. Barriers for electrons failed the same check (1.6 eV off, no better than no change), and oxynitrides, the interface's own dipole and the other properties are unchecked.", "properties": {"barrier for holes": {"bar": "missed, with an error in a change of 0.63 eV, where 0.5 was allowed and predicting no change gives 1.03", "least_change_taken_as_resolved": "0.65 eV"}}, "failed": {"barrier for electrons": "an error in a change of 1.63 eV, against a bar of 0.50 and 1.60 for predicting no change"}}, "known_limit": "Against 12 measured cases on GaN and SiC, ten of this method's conduction edges were within about 0.8 eV, as often high as low. MgO's was about 3 eV too low, and that of an oxide of Al and Ti 1.5 eV too high. So a change in the barrier for electrons between insulators was no better than predicting none.", "caveats": ["By our own rule, a cell is partly crystallised if its cations' strongest Bragg peak is over half a perfect crystal's. Glassy ones have 0.15 to 0.4 of it, and some lie between.", "The hybrid's gaps of these glasses can miss those of real films by about 2 eV either way. Silica's is 9.9 eV against a measured 8.9 (Afanas'ev and Stesmans, 2000), and MgO's barriers on GaN are 2.3 eV for holes and 0.1 for electrons, against a measured 1.2 and 2.8 (Supardan and colleagues, 2019)."], "quench_ps": 14.1, "partly_crystallised": false, "density_g_cm3": 6.35, "optical_permittivity_zz": 3.397, "gap_ev": {"r2scan": 4.904, "hse06": 5.975, "dielectric_dependent_pbe0": 7.151, "dielectric_dependent_pbe0_with_vibrations": 6.899}, "cations": {"Al": {"anions_around": 4.55, "median_bond_angstrom": 1.807}, "Hf": {"anions_around": 6.3, "median_bond_angstrom": 2.112}}, "largest_force_left_ev_angstrom": 0.035, "structure_from_learned_potential": {"lattice_angstrom": [[11.104, 0.0, 0.0], [0.0, 11.104, 0.0], [0.0, 0.0, 11.104]], "sites_fractional": [["Al", 0.8036, 0.0852, 0.2754], ["O", 0.5436, 0.5165, 0.6985], ["O", 0.5083, 0.0862, 0.8491], ["Al", 0.7597, 0.2587, 0.68], ["O", 0.274, 0.4032, 0.3376], ["O", 0.5538, 0.6606, 0.4867], ["O", 0.6105, 0.8568, 0.0518], ["Hf", 0.3817, 0.7162, 0.4901], ["O", 0.6642, 0.7559, 0.2496], ["O", 0.1622, 0.3473, 0.5446], ["O", 0.4735, 0.36, 0.8904], ["O", 0.0439, 0.3158, 0.2139], ["O", 0.7717, 0.0911, 0.4333], ["O", 0.5077, 0.265, 0.3025], ["Hf", 0.2378, 0.9354, 0.6147], ["Al", 0.8737, 0.0213, 0.9708], ["Hf", 0.1618, 0.4994, 0.4354], ["O", 0.6373, 0.7748, 0.7853], ["Al", 0.3905, 0.3559, 0.2422], ["Hf", 0.34, 0.2788, 0.0049], ["O", 0.3737, 0.0288, 0.6833], ["Al", 0.6924, 0.7278, 0.0981], ["Al", 0.5153, 0.113, 0.6817], ["O", 0.7939, 0.2704, 0.8325], ["Hf", 0.2039, 0.6062, 0.7093], ["O", 0.1123, 0.8339, 0.2219], ["O", 0.7337, 0.5424, 0.3882], ["O", 0.0525, 0.5621, 0.6254], ["O", 0.5281, 0.3781, 0.4982], ["Hf", 0.987, 0.7351, 0.9563], ["Hf", 0.5587, 0.9089, 0.2338], ["O", 0.1871, 0.6959, 0.8683], ["O", 0.2983, 0.4749, 0.7631], ["O", 0.7963, 0.4024, 0.6124], ["Al", 0.9467, 0.2653, 0.8597], ["Al", 0.785, 0.5205, 0.0054], ["O", 0.5235, 0.2094, 0.0653], ["Hf", 0.9837, 0.3116, 0.5615], ["O", 0.6022, 0.8929, 0.4121], ["O", 0.609, 0.2435, 0.7161], ["O", 0.9381, 0.7167, 0.7784], ["Hf", 0.6279, 0.2341, 0.911], ["Al", 0.9082, 0.2609, 0.1446], ["O", 0.9807, 0.906, 0.0321], ["O", 0.5422, 0.1152, 0.5201], ["Al", 0.4673, 0.237, 0.4578], ["Al", 0.1765, 0.6882, 0.2029], ["Hf", 0.3466, 0.7222, 0.949], ["Hf", 0.8105, 0.8267, 0.7044], ["O", 0.9587, 0.312, 0.0055], ["Al", 0.0163, 0.9627, 0.1842], ["O", 0.2666, 0.7164, 0.3481], ["O", 0.2804, 0.1416, 0.9189], ["Hf", 0.8965, 0.5441, 0.3094], ["Hf", 0.7253, 0.7397, 0.4245], ["Al", 0.2516, 0.2241, 0.5935], ["O", 0.7709, 0.2456, 0.2263], ["Hf", 0.2393, 0.9135, 0.325], ["O", 0.8869, 0.7124, 0.3493], ["O", 0.389, 0.2636, 0.6595], ["O", 0.0845, 0.6435, 0.0735], ["O", 0.4135, 0.883, 0.9022], ["O", 0.7414, 0.5506, 0.8444], ["O", 0.4844, 0.6071, 0.9131], ["O", 0.4316, 0.4366, 0.118], ["O", 0.8328, 0.6964, 0.036], ["O", 0.1407, 0.1249, 0.6512], ["O", 0.31, 0.7061, 0.1139], ["O", 0.9676, 0.946, 0.6697], ["O", 0.6468, 0.9922, 0.6805], ["O", 0.9766, 0.1083, 0.8728], ["O", 0.6532, 0.0569, 0.2215], ["Hf", 0.6162, 0.9367, 0.8821], ["O", 0.0935, 0.5618, 0.2737], ["O", 0.6787, 0.3846, 0.0047], ["Hf", 0.8959, 0.5381, 0.7354], ["Hf", 0.9415, 0.0235, 0.4962], ["O", 0.9931, 0.3608, 0.7419], ["O", 0.6444, 0.584, 0.0732], ["O", 0.9081, 0.0956, 0.1261], ["O", 0.3526, 0.8951, 0.4749], ["O", 0.023, 0.1816, 0.4309], ["O", 0.7975, 0.8829, 0.5279], ["O", 0.1429, 0.0559, 0.241], ["O", 0.8089, 0.9067, 0.8694], ["O", 0.2049, 0.3974, 1.0], ["O", 0.9163, 0.9734, 0.3117], ["O", 0.7753, 0.6533, 0.6145], ["Al", 0.4338, 0.3994, 0.7367], ["Al", 0.6122, 0.2116, 0.195], ["O", 0.1213, 0.9475, 0.4719], ["O", 0.2976, 0.2402, 0.1788], ["O", 0.2917, 0.762, 0.6499], ["O", 0.8775, 0.1718, 0.6178], ["Al", 0.5398, 0.4787, 0.0133], ["O", 0.1888, 0.9475, 0.7975], ["Al", 0.6612, 0.0037, 0.5138], ["Al", 0.3403, 0.0171, 0.8457], ["Hf", 0.1677, 0.219, 0.3087], ["Al", 0.6046, 0.6212, 0.8032], ["O", 0.3888, 0.9414, 0.232], ["O", 0.307, 0.184, 0.4452], ["O", 0.9774, 0.4404, 0.4341], ["O", 0.7184, 0.0804, 0.9633], ["Al", 0.0621, 0.037, 0.763], ["O", 0.8729, 0.4779, 0.1428], ["O", 0.9545, 0.5304, 0.9195], ["Hf", 0.6417, 0.4987, 0.5398], ["Hf", 0.0587, 0.4598, 0.0682], ["O", 0.2904, 0.5682, 0.5392]]}, "structure_after_r2scan": {"lattice_angstrom": [[10.794, 0.019, 0.019], [0.019, 11.18, 0.04], [0.019, 0.04, 11.332]], "sites_fractional": [["Al", 0.8024, 0.0849, 0.2789], ["O", 0.5475, 0.511, 0.6999], ["O", 0.5049, 0.0867, 0.849], ["Al", 0.7588, 0.2589, 0.683], ["O", 0.274, 0.3996, 0.3406], ["O", 0.5581, 0.6627, 0.4916], ["O", 0.6088, 0.8559, 0.0497], ["Hf", 0.3855, 0.7277, 0.4889], ["O", 0.6655, 0.7552, 0.2456], ["O", 0.164, 0.346, 0.5485], ["O", 0.4696, 0.3573, 0.8926], ["O", 0.0443, 0.3181, 0.2108], ["O", 0.7662, 0.0865, 0.4327], ["O", 0.5099, 0.2662, 0.3002], ["Hf", 0.2318, 0.9371, 0.615], ["Al", 0.8761, 0.0174, 0.9696], ["Hf", 0.1636, 0.4967, 0.4423], ["O", 0.6372, 0.7717, 0.787], ["Al", 0.3887, 0.3568, 0.2405], ["Hf", 0.3385, 0.2692, 0.0083], ["O", 0.3676, 0.0322, 0.6846], ["Al", 0.6897, 0.7255, 0.0959], ["Al", 0.5109, 0.1162, 0.6827], ["O", 0.7943, 0.2716, 0.8319], ["Hf", 0.2038, 0.6131, 0.7069], ["O", 0.1167, 0.8381, 0.222], ["O", 0.7373, 0.5453, 0.3924], ["O", 0.0523, 0.5601, 0.6241], ["O", 0.5301, 0.3758, 0.4979], ["Hf", 0.9938, 0.7326, 0.9564], ["Hf", 0.5577, 0.9096, 0.2279], ["O", 0.1875, 0.6947, 0.87], ["O", 0.3, 0.4826, 0.756], ["O", 0.7973, 0.3998, 0.6133], ["Al", 0.9505, 0.2659, 0.8611], ["Al", 0.7842, 0.521, 0.0083], ["O", 0.5228, 0.2066, 0.0649], ["Hf", 0.9816, 0.3099, 0.5622], ["O", 0.5966, 0.8927, 0.4056], ["O", 0.6058, 0.2436, 0.7201], ["O", 0.9441, 0.7143, 0.7805], ["Hf", 0.6279, 0.2329, 0.911], ["Al", 0.9121, 0.2542, 0.141], ["O", 0.9818, 0.902, 0.0334], ["O", 0.5403, 0.1174, 0.5234], ["Al", 0.4711, 0.2372, 0.4519], ["Al", 0.1831, 0.6936, 0.2059], ["Hf", 0.3503, 0.7223, 0.9486], ["Hf", 0.8112, 0.8208, 0.7042], ["O", 0.9546, 0.3124, 0.0046], ["Al", 0.0166, 0.9633, 0.1828], ["O", 0.2863, 0.7321, 0.3405], ["O", 0.2733, 0.1346, 0.9254], ["Hf", 0.9028, 0.5455, 0.3084], ["Hf", 0.7249, 0.7409, 0.4165], ["Al", 0.2525, 0.2212, 0.5946], ["O", 0.774, 0.2428, 0.226], ["Hf", 0.241, 0.9205, 0.3273], ["O", 0.8914, 0.7128, 0.3492], ["O", 0.3851, 0.2624, 0.6689], ["O", 0.0875, 0.6415, 0.0811], ["O", 0.4131, 0.8826, 0.8973], ["O", 0.7431, 0.5468, 0.8498], ["O", 0.4844, 0.6025, 0.9102], ["O", 0.4286, 0.4341, 0.1171], ["O", 0.8317, 0.6942, 0.0295], ["O", 0.1331, 0.1259, 0.6485], ["O", 0.3167, 0.7101, 0.1108], ["O", 0.9672, 0.9441, 0.6656], ["O", 0.6392, 0.9888, 0.6794], ["O", 0.9758, 0.1088, 0.8726], ["O", 0.6527, 0.0567, 0.2187], ["Hf", 0.6149, 0.9362, 0.8788], ["O", 0.1014, 0.5754, 0.2903], ["O", 0.6793, 0.3823, 0.0064], ["Hf", 0.8975, 0.5364, 0.7377], ["Hf", 0.9385, 0.0228, 0.4955], ["O", 0.9956, 0.3571, 0.7418], ["O", 0.64, 0.5823, 0.0754], ["O", 0.9123, 0.0925, 0.1225], ["O", 0.3522, 0.905, 0.4787], ["O", 0.0181, 0.1829, 0.4307], ["O", 0.7915, 0.8771, 0.5294], ["O", 0.1408, 0.0598, 0.2443], ["O", 0.8125, 0.9063, 0.8643], ["O", 0.2065, 0.3926, 0.9932], ["O", 0.915, 0.9731, 0.3106], ["O", 0.7769, 0.6453, 0.6273], ["Al", 0.4337, 0.3963, 0.7405], ["Al", 0.6124, 0.2111, 0.192], ["O", 0.1172, 0.9493, 0.4707], ["O", 0.2955, 0.2406, 0.1807], ["O", 0.2912, 0.7675, 0.6485], ["O", 0.8729, 0.1691, 0.6175], ["Al", 0.5372, 0.4763, 0.0126], ["O", 0.183, 0.948, 0.7963], ["Al", 0.6537, 0.9987, 0.5145], ["Al", 0.3345, 0.0166, 0.8447], ["Hf", 0.1649, 0.2212, 0.3111], ["Al", 0.6068, 0.6176, 0.8012], ["O", 0.3886, 0.9574, 0.2308], ["O", 0.3073, 0.1848, 0.4475], ["O", 0.9772, 0.4364, 0.433], ["O", 0.7185, 0.0773, 0.9615], ["Al", 0.0548, 0.0383, 0.7599], ["O", 0.8753, 0.4857, 0.1433], ["O", 0.9632, 0.5306, 0.9192], ["Hf", 0.6433, 0.4984, 0.5409], ["Hf", 0.0601, 0.4597, 0.062], ["O", 0.2891, 0.581, 0.5349]]}, "run_times": ["r²SCAN and HSE06 on the channel's crystal in our DFT code (4 atoms): 11 s on 16 vCPUs (Intel Xeon).", "melt, quench and vibrations of the glass with PET-MAD, 6 runs (110 atoms): 1,183 to 3,055 s each on 4 vCPUs (AMD EPYC, Intel Xeon).", "r²SCAN relaxation of the glass in our DFT code, 6 runs (110 atoms): 103 to 421 s each on 16 vCPUs (AMD EPYC, Intel Xeon).", "levels of the glass in our DFT code, once with HSE06 and twice with dielectric-dependent PBE0, 6 runs (110 atoms): 289 to 497 s each on 16 vCPUs (AMD EPYC).", "melt and quench of the insulator on the channel with PET-MAD, 10 runs (287 atoms): 749 to 2,307 s each on 16 vCPUs (AMD EPYC, Intel Xeon).", "r²SCAN relaxation of the stack in our DFT code, 10 runs (377 atoms): 410 to 819 s each on 16 vCPUs (AMD EPYC, Intel Xeon)."]}